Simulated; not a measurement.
{"formula": "Ba3Zn", "space_group": "P4/mmm", "property": "magnetic ground state among collinear orders", "method": {"name": "r²SCAN", "program": "dft", "known_error": "On metals with no moment on V to Ni or in an f shell in our tests, it told rightly whether a magnet has a net moment or is an antiferromagnet in 4 of 7, gave moments to 7 of 18 that have no magnetic order, and made weak magnets' moments several times too large. Its competing phases and elements may have used any of our builds. Put on one zero, their energies agreed within 0.13 meV per atom in nine of ten, but about one magnetic run in fifty ended in another state."}, "notes": ["The moments are spins alone, and a site's is that within a sphere whose radius is about 0.4 of its atom's shortest bond.", "A label such as Ba2 counts that element's sites, in the structure's order."], "caution": "Some of these results are doubtful; see the notes after them.", "values": {"magnetic_order": "antiferromagnetic", "kind_of_order_is_decided_in_this_method": true, "net_moment_μB_per_formula_unit": 0.0, "site_moments_μB": {"Ba2": [0.01, -0.01], "Zn": [0.06, -0.06]}, "list_of_orders": [{"order": "parallel spins", "energy_meV_per_magnetic_atom": 0}, {"order": "spins opposed in half of the Zn–Zn pairs at 4.21 Å and none at 11.15 Å", "energy_meV_per_magnetic_atom": 15.3}]}, "structure": {"cell": {"a": 4.164, "c": 11.394}, "sites": [["Ba", "1a", 0, 0, 0], ["Ba", "2h", 0.5, 0.5, 0.3311], ["Zn", "1b", 0, 0, 0.5]], "relaxed_in": "r²SCAN", "starting_structure": "a calculated one from the Alexandria database"}, "ground_state": {"method": "r²SCAN", "program": "dft", "energy_above_hull_meV_per_atom": null}, "notes_on_the_results": {"notes": ["By their coarse meshes of k-points, the list's energies can be several meV off.", "Spins are parallel out to 9.31 Å, and opposed in all of the Zn–Zn pairs at 11.39 Å and in none at 11.78 Å. Each spin is spread over several atoms or lies between them. The spin density's absolute value adds up to 1.22 μB per formula unit, and the moments within atomic spheres, without their signs, to 0.08. The state that counts as parallel spins has a net moment of 0.06 μB per formula unit, though part of that state's own spin density is opposed, so that its absolute value adds up to 1.50. DFT often gives a metal weak moments that the real one lacks, so this one's may not be real.", "This is the lowest state found from eight collinear starts. The list's distances and energies, per Zn, are from rougher runs with fewer k-points, on the structure relaxed from parallel spins. The order that ends lowest has none at 4.21 Å and all at 11.15 Å opposed. With the two compared states relaxed and with the full k-points, this state lies 41 meV per Zn below parallel spins. Most of the moment lies outside the spheres of the atoms that count as magnetic, so these energies aren't couplings between those atoms' spins. The list leaves out the starts that lost their opposed spins, or that were compared only on other k-points.", "This order ends lower than any in the list, after a relaxation that strains the crystal by up to 2.1%."]}}